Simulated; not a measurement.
{"formula": "Sc3In", "space_group": "P6_3/mmc", "property": "sound speeds, the Debye temperature, and rough estimates of the thermal conductivity", "method": {"name": "Christoffel's equation for sound, starting from the crystal as relaxed in r²SCAN+D3", "program": "dft", "run_in": "r²SCAN+D3", "by_quantity": ["Debye temperature, longitudinal speed of sound, transverse speed of sound: r²SCAN+D3, from the elastic constants"], "in_general": "The elastic constants, from strained cells in the ground state's own method, give the speeds and the Debye temperature. Cahill's model gives the conductivity of a glass, and Slack's formula a rough one for the crystal, with no scattering calculated and the anharmonicity guessed from Poisson's ratio. In our test on 51 measured crystals, with r²SCAN's elastic constants, Slack's was typically off by a factor of 2.6, either way. The ground state's own program gives the stresses. Our own scripts fit the elastic constants to them, and apply the published formulas."}, "values": {"longitudinal_sound_speed_of_a_polycrystal_in_km/s": 5.33, "shear_sound_speed_of_a_polycrystal_in_km/s": 3.13, "Debye_mean_of_the_sound_speeds_in_km/s": 3.47, "highest_sound_speed_in_any_direction_in_km/s": 5.54, "lowest_sound_speed_in_any_direction_in_km/s": 2.91, "acoustic_impedance_of_a_polycrystal_in_MRayl": 24.4, "Debye_temperature_from_the_elastic_constants_in_K": 365, "least_lattice_thermal_conductivity_at_300_K_by_Cahill's_model_in_W/(m_K)": 0.74, "lattice_thermal_conductivity_at_300_K_by_Slack's_formula_in_W/(m_K)": null}, "structure": {"cell": {"a": 6.358, "c": 5.18}, "sites": [["Sc", "6h", 0.8307, 0.6614, 0.25], ["In", "2c", "1/3", "2/3", 0.25]], "relaxed_in": "r²SCAN+D3", "starting_structure": "a measured one from the Crystallography Open Database"}, "notes_on_the_results": {"notes": ["Sound, from the elastic constants by the DFT code's r²SCAN+D3: in a polycrystal 5.33 km/s lengthwise and 3.13 in shear, from a bulk modulus of 70.2 GPa, a shear modulus of 44.9 GPa and a density of 4.57 g/cm³. Its acoustic impedance is 24.4 MRayl.", "The three waves' speeds in km/s are 5.24, 3.26 and 2.91 along a; 5.54, 3.26 and 3.26 along c. Over all directions they range from 2.91 to 5.54.", "Debye temperature: 365 K, from a mean speed of 3.47 km/s, which is over the single crystal's directions and weights the slowest waves most.", "Cahill's model gives 0.74 W/(m K) at 300 K for the conductivity that its lattice would have as a glass, which is roughly the least that it could have.", "In r²SCAN+D3 it is a metal, whose electrons carry and scatter heat, so Slack's estimate is left out."]}, "run_times": {"this_calculation": ["r²SCAN+D3 relaxation in a fixed cell for the elastic constants, 5 runs (8 atoms, 1,573 k-points, spin-polarised): from 27 s (1 step) to 4.3 min (4 steps) on 16 vCPUs, summing to 10 min."]}}